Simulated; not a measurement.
{"formula": "ScHfNi2", "space_group": "Fm-3m", "property": "relaxed structure and formation energy", "method": {"name": "r²SCAN", "program": "dft", "known_error": "On alloys and other crystals with few anions or none in our tests, it missed measured formation enthalpies by 0.05 eV per atom and volumes by 1.5% on average. Its competing phases and elements may have used any of our builds. Put on one zero, their energies agreed within 0.13 meV per atom in nine of ten, but about one magnetic run in fifty ended in another state."}, "notes": ["A learned potential took the relaxation's first steps, and DFT finished it. No distortion of lower symmetry was looked for, except any that an order of spins or orbitals brings, so the crystal may be unstable against one.", "The values with spin–orbit coupling rest on a further run, with no atom moved. All the others leave it out.", "The hull is built from a list of measured and predicted phases of these elements, in the same method. Most of those were relaxed by a learned potential and then loosely by DFT, which in a few left the potential's cell as it was.", "In our tests the cohesive energies of 22 transition metals missed by 0.4 eV per atom on average, and a compound carries its elements' errors in proportion.", "The states at the Fermi level are averaged over about 0.1 eV.", "The formation energy is relative to hcp Sc (ferromagnetic in r²SCAN, unlike the real metal; the moments lower that metal by about 40 meV per Sc atom), hcp Hf and ferromagnetic fcc Ni."], "structure": {"cell": {"a": 6.306}, "sites": [["Sc", "4a", 0, 0, 0], ["Hf", "4b", 0.5, 0.5, 0.5], ["Ni", "8c", 0.25, 0.25, 0.25]], "relaxed_in": "r²SCAN", "before_relaxation": {"source": "a calculated one from the Alexandria database", "space_group": "Fm-3m", "cell": {"a": 6.345}, "sites": [["Sc", "4a", 0, 0, 0], ["Hf", "4b", 0.5, 0.5, 0.5], ["Ni", "8c", 0.25, 0.25, 0.25]]}}, "values": {"formation_energy_eV_per_atom": -0.429, "energy_above_hull_meV_per_atom": 54, "cohesive_energy_eV_per_atom": 5.35, "band_gap_eV": 0.0, "states_at_fermi_level_per_eV_per_atom": 0.75, "unenhanced_sommerfeld_coefficient_mJ_per_K2_per_mol_of_atoms": 1.76, "density_g_per_cm3": 9.03, "volume_Å3_per_atom": 15.67, "magnetic_order": "none", "formation_energy_with_spin_orbit_eV_per_atom": -0.435, "band_gap_with_spin_orbit_eV": 0.0, "states_at_fermi_level_with_spin_orbit_per_eV_per_atom": 0.76, "dimensions_of_bonding": 3, "is_polar": false, "nearest_neighbours_Å": {"Hf–Ni": 2.73, "Sc–Ni": 2.73}, "neighbours": {"Sc": "8 Ni at 2.73 Å and 6 Hf at 3.15 Å", "Hf": "8 Ni at 2.73 Å and 6 Sc at 3.15 Å", "Ni": "4 Hf at 2.73 Å, 4 Sc at 2.73 Å and 6 Ni at 3.15 Å"}, "lowest_mixture_of_other_formulas": [{"formula": "HfNi", "space_group": "Cmcm", "share_of_atoms": 0.5, "formation_energy_eV_per_atom": -0.5, "structure_is_from": "the Materials Project"}, {"formula": "ScNi", "space_group": "Pm-3m", "share_of_atoms": 0.5, "formation_energy_eV_per_atom": -0.466, "structure_is_from": "the Materials Project"}], "energy_above_that_mixture_meV_per_atom": 54}, "notes_on_the_results": {"notes": ["Another structure of this formula, one from Alexandria in space group Amm2, lies 38 meV per atom below the crystal. That structure has a formation energy of −0.468 eV per atom and 16.1 Å³ per atom, and is listed with 4 atoms in its primitive cell. On its own mesh of k-points, that structure's gap is zero in r²SCAN.", "The relaxed crystal is itself among the listed phases, one built by analogy with a form of ScHfCo₂.", "No lower state came from starting with parallel or opposed spins."]}, "run_times": {"relaxation_and_ground_state": ["The learned potential PET-OMat, first guess at the structure, which DFT may not use (4 atoms): 8 s on 4 vCPUs (AMD EPYC).", "r²SCAN single point, 10 runs: from 4 s (4 atoms, 8×8×8 k-mesh, light settings) to 28 s (8 atoms, 256 k-points, spin-polarised, light settings) on 4 vCPUs (Intel Xeon), summing to 2.2 min.", "r²SCAN relaxation, 2 runs (4 atoms): 9 s (9×9×9 k-mesh, 5 steps) and 17 s (15×15×15 k-mesh, 4 steps) on 4 vCPUs (Intel Xeon).", "r²SCAN single point with band energies (4 atoms, 9×9×9 k-mesh, bands at 132 k-points): 11 s on 4 vCPUs (Intel Xeon).", "r²SCAN single point with density of states (4 atoms, 13×13×13 k-mesh): 13 s on 4 vCPUs (Intel Xeon).", "r²SCAN+SOC single point with density of states (4 atoms, 13×13×13 k-mesh): 7 s on 16 vCPUs (AMD EPYC).", "Together these used 15 vCPU-minutes."]}}